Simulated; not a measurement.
{"formula": "Ba2PdPtO6", "space_group": "P-3m1", "property": "elastic stiffness", "method": {"name": "r²SCAN, from the stresses under strains of about 1% with the atoms relaxed, at 0 K", "program": "dft", "known_error": "In our tests of r²SCAN on semiconductors and insulators without moments, the bulk modulus was typically 6% from the measured one (167 crystals), and the shear modulus 4%, mostly too high (57)."}, "notes": ["The constants are the independent ones, in Voigt's notation, with x along a and y in the plane of a and b.", "The values leave out spin–orbit coupling.", "The remaining notes are on the crystal's structure and ground state.", "In our tests on compounds of Rh, Ir, Pd, Pt or Au with oxygen or a halogen, the gap in r²SCAN was typically 30 to 50% narrower than HSE06's, which may itself be too wide."], "structure": {"cell": {"a": 5.691, "c": 5.366}, "sites": [["Ba", "2d", "1/3", "2/3", 0.2423], ["Pd", "1a", 0, 0, 0], ["Pt", "1b", 0, 0, 0.5], ["O", "6i", 0.1537, 0.8463, 0.7517]], "relaxed_in": "r²SCAN", "starting_structure": "a calculated one from the Alexandria database"}, "values": {"bulk_modulus_GPa": null, "shear_modulus_GPa": null, "young_modulus_GPa": null, "poisson_ratio": null, "elastically_stable": false, "elastic_constants_GPa": {"C11": 144, "C12": 54.9, "C13": 37.0, "C33": 223, "C44": -15.3, "C14": 1.3}, "density_g_per_cm3": 7.42}, "ground_state": {"method": "r²SCAN", "program": "dft", "energy_above_hull_meV_per_atom": 32, "magnetic_order": "none"}, "notes_on_the_results": {"notes": ["The crystal is mechanically unstable, and has no moduli: the strain ε₄ lowers its energy."]}, "run_times": {"this_property": ["r²SCAN relaxation in a fixed cell for the elastic constants, 4 runs (10 atoms, 150 k-points): from 8 s (4 steps) to 11 s (3 steps) on 16 vCPUs, summing to 38 s.", "r²SCAN relaxation in a fixed cell for the elastic constants (10 atoms, 150 k-points, 3 steps): 13 s on 4 vCPUs (AMD EPYC).", "Together these used 11 vCPU-minutes."]}}